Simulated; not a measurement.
{"formula": "BaSrOTe", "space_group": "Cmcm", "property": "spin–orbit splittings at the band edges", "method": {"name": "r²SCAN with spin–orbit coupling", "program": "dft", "known_error": "In our tests on 11 semiconductors with no atom heavier than tellurium, r²SCAN's split-off energies were typically 5% under the measured ones (in Carrier and Wei, arXiv:cond-mat/0403409), while its gaps are usually too narrow, and its spin splittings have had only one test against measurement (Sakano et al., arXiv:1205.3005)."}, "notes": ["The bands, and so the gap, were made self-consistent with spin–orbit coupling, with no atom moved.", "The crystal has an inversion, which with time reversal keeps every level twofold, so no band's spins are split.", "The remaining notes are on the crystal's structure and ground state.", "The gap in r²SCAN+rVV10 is typically 20 to 30% too narrow, by our tests."], "structure": {"cell": {"a": 4.481, "b": 14.942, "c": 7.255}, "sites": [["Ba", "4c", 0, 0.3135, 0.25], ["Sr", "4a", 0, 0, 0], ["O", "4c", 0, 0.894, 0.25], ["Te", "4c", 0, 0.6205, 0.25]], "relaxed_in": "r²SCAN+rVV10", "starting_structure": "a calculated one from the Open Quantum Materials Database"}, "values": {"r²SCAN_gap_without_the_coupling_eV": 2.61, "r²SCAN_gap_with_the_coupling_eV": 2.51, "valence_top_at": "Γ", "conduction_bottom_at": "Γ", "valence_spin_splitting_meV": 0, "valence_spin_splitting_coefficient_α_eV_Å": 0, "conduction_spin_splitting_meV": 0, "conduction_spin_splitting_coefficient_α_eV_Å": 0}, "ground_state": {"method": "r²SCAN+rVV10", "program": "dft", "energy_above_hull_meV_per_atom": 96, "magnetic_order": "none"}, "notes_on_the_results": {"notes": ["Without the coupling, neither edge is a threefold level that lies clear of the other bands, so no split-off energy is given."]}, "run_times": {"this_property": ["r²SCAN single point, 2 runs (8 atoms): 11 s (48 k-points) and 15 s (160 k-points) on 4 vCPUs (AMD EPYC).", "r²SCAN single point with band energies, 2 runs (8 atoms, 48 k-points): 7 s (bands at 9 k-points) and 21 s (bands at 70 k-points) on 4 vCPUs (AMD EPYC).", "r²SCAN+SOC single point with band energies (8 atoms, 48 k-points, with a search for the band edges over many further k-points): 18 s on 16 vCPUs (AMD EPYC).", "Together these used 8.4 vCPU-minutes."]}}